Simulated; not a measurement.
{"formula": "Hf2NiAu3Al2", "space_group": "P3m1", "property": "plasma frequency and Fermi velocity", "method": {"name": "r²SCAN", "program": "The DFT code and BoltzTraP2 26.3.1", "known_error": "In our tests on 28 metals, its plasma frequencies missed the measured ones by 13% in the median and were mostly too high, most of all in the magnets Fe and FeSn, at 1.7 and 2.6 times the measured."}, "notes": ["BoltzTraP2 interpolated the bands from 192 irreducible k-points. The sums over the Fermi surface are at 300 K, without spin–orbit coupling. The plasma frequency is Drude's, unscreened. All electrons are taken to have one mean free path λ, which isn't calculated. Correlations that make electrons heavier are left out."], "values": {"plasma_frequency_eV": 3.23, "rms_fermi_velocity_1e5_m_per_s": 4.22, "resistivity_times_mean_free_path_1e-16_ohm_m2": 21.8, "lowest_plasma_frequency_eV": 1.97, "highest_plasma_frequency_eV": 3.7, "resistivity_times_mean_free_path_along_best_axis_1e-16_ohm_m2": 17.4, "resistivity_times_mean_free_path_along_worst_axis_1e-16_ohm_m2": 44.0}, "structure": {"cell": {"a": 4.336, "c": 8.445}, "sites": [["Hf", "1a", 0, 0, 0], ["Hf", "1b", "1/3", "2/3", 0.4839], ["Ni", "1a", 0, 0, 0.3171], ["Au", "1a", 0, 0, 0.6382], ["Au", "1b", "1/3", "2/3", 0.1633], ["Au", "1b", "1/3", "2/3", 0.8337], ["Al", "1c", "2/3", "1/3", 0.2751], ["Al", "1c", "2/3", "1/3", 0.7321]], "relaxed_in": "r²SCAN", "starting_structure": "a calculated one from the Open Quantum Materials Database"}, "ground_state": {"method": "r²SCAN", "program": "dft", "energy_above_hull_meV_per_atom": 60, "magnetic_order": "none"}, "notes_on_the_results": {"notes": ["The plasma frequency is 3.70 eV in the ab plane and 1.97 along c, with a root mean square of 3.23. On their own k-mesh, these sums have 0.38 states per eV and atom at the Fermi level.", "The resistivity times λ is 17.4 × 10⁻¹⁶ Ω m² in the ab plane and 44.0 along c, with a harmonic mean of 21.8."]}, "run_times": {"this_property": ["r²SCAN single point with band energies (8 atoms, 405 k-points, bands at 69 k-points): 20 s on 4 vCPUs (AMD EPYC).", "r²SCAN single point with band energies, 2 runs (8 atoms, 405 k-points): 13 s (bands at 192 k-points) and 22 s (bands at 320 k-points) on 16 vCPUs (AMD EPYC).", "BoltzTraP2, band interpolation and Boltzmann transport, 2 runs (8 atoms, 6 bands): 4 s (69 irreducible k-points) and 6 s (192 irreducible k-points) on 4 vCPUs (AMD EPYC).", "Together these used 11 vCPU-minutes."]}}